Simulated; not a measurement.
{"formula": "TlAuSe", "space_group": "Pmma", "property": "Bader charges", "method": {"name": "r²SCAN+rVV10, with Bader's analysis of the density", "program": "our DFT code", "known_error": "In our tests on over 100 crystals, our DFT code's and VASP's mean charges of an element differed by 0.01 e in the median, and by about 0.3 e at most, in perchlorates, where our DFT code's match a calculation with all the electrons."}, "notes": ["A Bader charge is not an oxidation state: in a salt it's usually smaller, and in an alloy it also counts how the atoms share the space.", "Our own script averages the atoms' charges, and gives any maximum of the density on a bond between two like atoms of a non-metal or metalloid to those atoms.", "The values leave out spin–orbit coupling.", "The remaining notes are on the crystal's structure and ground state.", "The ground state's two gaps alone don't show whether spin–orbit coupling has inverted the bands.", "Without spin–orbit coupling, a narrow gap in r²SCAN+rVV10 of a compound of Sb, Te, Hg or Tl can be too wide as well as too narrow.", "With spin–orbit coupling a gap in r²SCAN+rVV10 is usually too narrow, unless the bands are inverted, so it needn't be nearer the real one than the gap without."], "caution": "The crystal's structure or ground state is in some doubt; see the notes after the results.", "values": {"mean_charges_e": {"Tl": 0.56, "Au": -0.13, "Se": -0.44}, "mean_basin_volumes_Å3": {"Tl": 28.3, "Au": 24.5, "Se": 28.9}}, "structure": {"cell": {"a": 6.307, "b": 4.497, "c": 5.757}, "sites": [["Tl", "2e", 0.25, 0, 0.2819], ["Au", "2b", 0, 0.5, 0], ["Se", "2f", 0.25, 0.5, 0.6755]], "relaxed_in": "r²SCAN+rVV10", "starting_structure": "a calculated one from the Open Quantum Materials Database"}, "ground_state": {"method": "r²SCAN+rVV10", "program": "our DFT code", "energy_above_hull_meV_per_atom": 14, "magnetic_order": "none"}, "notes_on_the_results": {"notes": ["The remaining notes are on the crystal's structure and ground state.", "Learned potentials relaxed some other structures of this formula and put them higher, and DFT didn't calculate them, so one may still be lower."]}, "run_times": {"this_property": ["Our DFT code, r²SCAN+rVV10 single point with Bader charges (6 atoms, 240 k-points): 19 s on 4 vCPUs (Intel Xeon)."]}}